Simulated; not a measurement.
{"formula": "Ca2AuGa", "space_group": "P2_1/m", "property": "plasma frequency and Fermi velocity", "method": {"name": "r²SCAN", "program": "The DFT code and BoltzTraP2 26.3.1", "known_error": "In our tests on 28 metals, its plasma frequencies missed the measured ones by 13% in the median and were mostly too high, most of all in the magnets Fe and FeSn, at 1.7 and 2.6 times the measured."}, "notes": ["BoltzTraP2 interpolated the bands from 2035 irreducible k-points. The sums over the Fermi surface are at 300 K, without spin–orbit coupling. The plasma frequency is Drude's, unscreened. All electrons are taken to have one mean free path λ, which isn't calculated. Correlations that make electrons heavier are left out."], "values": {"plasma_frequency_eV": 3.82, "rms_fermi_velocity_1e5_m_per_s": 4.51, "resistivity_times_mean_free_path_1e-16_ohm_m2": 17.2, "lowest_plasma_frequency_eV": 2.31, "highest_plasma_frequency_eV": 5.6, "resistivity_times_mean_free_path_along_best_axis_1e-16_ohm_m2": 8.78, "resistivity_times_mean_free_path_along_worst_axis_1e-16_ohm_m2": 39.2}, "structure": {"cell": {"a": 5.877, "b": 4.35, "c": 8.54, "beta": 108.01}, "sites": [["Ca", "2e", 0.2066, 0.25, 0.4223], ["Ca", "2e", 0.7226, 0.25, 0.9339], ["Au", "2e", 0.1564, 0.25, 0.7829], ["Ga", "2e", 0.6422, 0.25, 0.2855]], "relaxed_in": "r²SCAN", "starting_structure": "a calculated one from the Alexandria database"}, "ground_state": {"method": "r²SCAN", "program": "dft", "energy_above_hull_meV_per_atom": 43, "magnetic_order": "none"}, "notes_on_the_results": {"notes": ["The plasma frequency is 5.60 eV along b, 2.66 at 25° from the normal to the bc plane and 2.31 at 4° from [10−1], with a root mean square of 3.82. On their own k-mesh, these sums have 0.71 states per eV and atom at the Fermi level.", "The resistivity times λ is 8.78 × 10⁻¹⁶ Ω m² along b, 28.9 at 10° from [101] and 39.2 at 12° from [10−1], with a harmonic mean of 17.2."]}, "run_times": {"this_property": ["r²SCAN single point with band energies, 7 runs (8 atoms, 240 k-points): from 10 s (bands at 112 k-points) to 32 s (bands at 2,035 k-points) on 16 vCPUs (AMD EPYC), summing to 2.3 min.", "BoltzTraP2, band interpolation and Boltzmann transport, 4 runs (8 atoms, 5 bands): from 4 s (112 irreducible k-points) to 21 s (2,035 irreducible k-points) on 4 vCPUs (AMD EPYC), summing to 33 s.", "Together these used 39 vCPU-minutes."]}}